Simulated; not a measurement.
{"formula": "Ca5ScZn6", "space_group": "Cmmm", "property": "optical response and colour of a metal", "method": {"name": "r²SCAN", "program": "dft", "known_error": "In our tests on 21 metals, its reflectance near 633 nm missed the measured one by 4 percentage points in the median, but by 19 to 28 in copper, TiN and AuAl₂, and in an earlier test by 38 in VN."}, "notes": ["The spectrum is that of independent particles, without local fields or spin–orbit coupling. The free electrons' damping isn't calculated, but taken as 0.1 eV. The transitions between bands are smeared by 0.1 eV, and their lifetimes, which would smooth peaks and dips, are left out.", "A reflectance is a flat surface's at normal incidence, and the colour is that of its mirror reflection in daylight. They and ε are means over polarisations. The film is free-standing and has that mean ε, and the sunlight is AM1.5G. The sphere is far smaller than the wavelength, and a value for a range is a mean over photon energy. The dip is the lowest clear local minimum from 390 to 750 nm, and its place is only rough.", "The lowest plasmon is taken as the first energy at which ε₁ rises through zero with an ε₂ under 2, or under 5 if that zero is sharp. The strongest peak of energy loss can lie far higher. Over 8 eV ε₁ often grazes zero, so the plasmon can be many eV wide, and another zero could have counted. Its energy hasn't been tested against measurement."], "structure": {"cell": {"a": 5.051, "b": 15.341, "c": 7.183}, "sites": [["Ca", "2a", 0, 0, 0], ["Ca", "4i", 0, 0.3311, 0], ["Ca", "4j", 0, 0.331, 0.5], ["Sc", "2d", 0, 0, 0.5], ["Zn", "4l", 0, 0.5, 0.2846], ["Zn", "8n", 0, 0.1552, 0.266]], "relaxed_in": "r²SCAN", "starting_structure": "a guess, made by putting other elements into a known structure and scaling its cell"}, "values": {"unscreened_plasma_energy_of_free_electrons_eV": 4.45, "least_unscreened_plasma_energy_over_polarisations_eV": 4.03, "polarisation_of_plasmon_and_onset": "along a", "lowest_plasmon_eV": 11.79, "interband_onset_eV": null, "reflectance_percent": {"450 nm": 52, "550 nm": 49, "633 nm": 50, "650 nm": 52}, "permittivity_at_633_nm": {"ε1": -3.4, "ε2": 9.3}, "dip_in_reflectance": {"wavelength_nm": 580, "reflectance_percent": 48}, "interband_ε2": {"0.5 eV": 64, "0.75 eV": 37, "1 eV": 18, "1.25 eV": 12, "1.5 eV": 9.3, "2 eV": 9.2, "3 eV": 7.9, "5 eV": 4.3}, "plasmonic_quality_−ε1/ε2_at_633_nm": 0.36, "colour_CIELAB": {"L*": 76, "a*": 1, "b*": -3, "C*": 3}, "sunlight_absorbed_by_an_opaque_piece_percent": 35, "daylight_through_a_10_nm_film_percent": 38, "width_of_hyperbolic_range_eV": 0.0, "absorption_of_a_small_sphere_in_water_um2_per_um3": {"400 to 700 nm": 27, "700 to 1350 nm": 7.8}, "mean_interband_ε2_from_800_to_2500_nm": 24}, "ground_state": {"method": "r²SCAN", "program": "dft", "energy_above_hull_meV_per_atom": 36, "magnetic_order": "none"}, "notes_on_the_results": {"notes": ["The free electrons' plasma energy is 4.45 eV (4.6 along a, 4.6 along b and 4.0 along c). The plasmon is given for light polarised along a, where the crystal conducts best. With the transitions between bands, the lowest plasmon lies at 11.79 eV, where that polarisation's ε₁ rises through zero and ε₂, with the free electrons' part, is 0.28.", "Up to 8 eV, the mean ε₂ of the transitions between bands has local peaks of 12 at 2.4 eV and 2.7 at 7.7 eV. For light polarised along a, the ε₂ of the transitions between bands is already over 1 at 0.3 eV, the lowest energy that is looked at, so no onset is given. A clear window, in which it stays under 1 just above the plasmon, is looked for only where the plasmon lies under 5 eV.", "At 633 nm, by axis, ε is −3.5 + 8.8i along a, −1.4 + 9.3i along b and −5.1 + 9.7i along c. Depending on the polarisation, it reflects 51% along a, 44% along b and 56% along c, a contrast of 11 points by the unrounded values.", "The absorption of a small sphere of it in water has no strong, clear peak between 0.5 and 5 eV, but rises to 117 μm² per μm³ by 5 eV. The sphere's plasmon needs ε₁ near −3.5 and a small ε₂.", "From 2.06 eV to 2.20 eV, ε₁ is negative for one polarisation and positive for another. But to count as hyperbolic it has to be larger in size than ε₂ in both, and no such range is 0.05 eV wide. Within that stretch it comes nearest at 2.12 eV, where ε is −2.0 + 10i along a, 0.40 + 12i along b and −3.9 + 9.0i along c."]}, "run_times": {"this_property": ["r²SCAN single point with independent-particle optics (12 atoms, 216 k-points, 108-point k-mesh for the optics, 176 bands, k·p interpolation between the k-points): 2.1 min on 4 vCPUs (AMD EPYC)."]}}